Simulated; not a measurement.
{"formula": "ZrTi2N4", "space_group": "Cmcm", "property": "relaxed structure and formation energy", "method": {"name": "r²SCAN", "program": "dft", "known_error": "On compounds other than oxides and halides in our tests, it missed measured formation enthalpies by 0.06 eV per atom and volumes by 1.6% on average. Its competing phases and elements may have used any of our builds. Put on one zero, their energies agreed within 0.13 meV per atom in nine of ten, but about one magnetic run in fifty ended in another state."}, "notes": ["A learned potential took the relaxation's first steps, and DFT finished it. No distortion of lower symmetry was looked for, except any that an order of spins or orbitals brings, so the crystal may be unstable against one.", "The hull is built from a list of measured and predicted phases of these elements, in the same method. Most of those were relaxed by a learned potential and then loosely by DFT, which in a few left the potential's cell as it was.", "In our tests the cohesive energies of 22 transition metals missed by 0.4 eV per atom on average, and a compound carries its elements' errors in proportion.", "The states at the Fermi level are averaged over about 0.1 eV.", "A label such as N1 counts that element's sites, in the structure's order.", "The formation energy is relative to ω-Zr (lower in r²SCAN than its usual form), ω-Ti (lower in r²SCAN than its usual form) and N₂ molecules.", "Our list of phases has no other structure of this formula, so none was compared."], "caution": "Some of these results are doubtful; see the notes after them.", "values": {"formation_energy_eV_per_atom": -1.727, "energy_above_hull_meV_per_atom": 12, "cohesive_energy_eV_per_atom": 6.62, "band_gap_eV": 0.0, "states_at_fermi_level_per_eV_per_atom": 0.06, "unenhanced_sommerfeld_coefficient_mJ_per_K2_per_mol_of_atoms": 0.14, "density_g_per_cm3": 5.56, "volume_Å3_per_atom": 10.37, "magnetic_order": "none", "dimensions_of_bonding": 3, "is_polar": false, "nearest_neighbours_Å": {"Ti–N": 2.0, "Zr–N": 2.14}, "neighbours": {"Zr": "8 N (2 at 2.14, 4 at 2.30 and 2 at 2.73 Å), 2 Zr at 2.98 Å and 10 Ti (2 at 3.06, 4 at 3.35 and 4 at 3.52 Å) [1 more N at 3.35 Å]", "Ti": "6 N at 2.00 to 2.11 Å, 5 Ti (1 at 2.93, 2 at 2.98 and 2 at 3.08 Å) and 5 Zr (1 at 3.06, 2 at 3.35 and 2 at 3.52 Å) [TiN₆ octahedron, angles 85 to 94°]", "N1": "4 Ti at 2.09 Å and 2 Zr at 2.73 Å", "N2": "2 Ti at 2.00 Å and 2 Zr at 2.14 Å", "N3": "3 Ti (2 at 2.05 and 1 at 2.11 Å) and 2 Zr at 2.30 Å"}, "lowest_mixture_of_other_formulas": [{"formula": "ZrTi4N6", "space_group": "Cmcm", "share_of_atoms": 0.786, "formation_energy_eV_per_atom": -1.83, "structure_is_from": "Alexandria"}, {"formula": "Zr3N4", "space_group": "Pnma", "share_of_atoms": 0.167, "formation_energy_eV_per_atom": -1.806, "structure_is_from": "the Materials Project"}, {"formula": "N2", "space_group": "Pa-3", "share_of_atoms": 0.048, "formation_energy_eV_per_atom": -0.016, "structure_is_from": "the Materials Project"}], "energy_above_that_mixture_meV_per_atom": 12}, "structure": {"cell": {"a": 2.979, "b": 9.775, "c": 9.973}, "sites": [["Zr", "4c", 0, 0.1143, 0.25], ["Ti", "8f", 0, 0.3679, 0.0696], ["N", "4a", 0, 0, 0], ["N", "4c", 0, 0.4573, 0.25], ["N", "8f", 0, 0.2681, 0.6177]], "relaxed_in": "r²SCAN", "before_relaxation": {"source": "a calculated one from the Alexandria database", "space_group": "Cmcm", "cell": {"a": 2.996, "b": 9.832, "c": 10.034}, "sites": [["Zr", "4c", 0, 0.1154, 0.25], ["Ti", "8f", 0, 0.3684, 0.0698], ["N", "4a", 0, 0, 0], ["N", "4c", 0, 0.4559, 0.25], ["N", "8f", 0, 0.2677, 0.6182]]}}, "notes_on_the_results": {"notes": ["Through its 8 N, Zr shares faces with 2 Zr, edges with 10 Ti, and corners with 2 Zr and 4 Ti. Through its 6 N, Ti shares edges with 5 Zr and 5 Ti, and corners with 2 Zr and 3 Ti (Ti–N–Ti 128 to 180°).", "No lower state came from starting with parallel spins.", "It has no gap, as the valence and conduction bands overlap, by at least 0.46 eV.", "Its bands, in r²SCAN, touch or overlap only slightly, and that functional can close a real gap."]}, "run_times": {"relaxation_and_ground_state": ["The learned potential PET-MAD, first guess at the structure, which DFT may not use (14 atoms): 19 s on 4 vCPUs (Intel Xeon).", "r²SCAN single point, 4 runs (14 atoms): from 10 s to 17 s (both of those: 240 k-points, spin-polarised, light settings) on 4 vCPUs, summing to 55 s.", "r²SCAN single point (14 atoms, 640 k-points): 6 s on 16 vCPUs (AMD EPYC).", "r²SCAN relaxation (14 atoms, 324 k-points, 6 steps): 8 s on 16 vCPUs (AMD EPYC).", "r²SCAN single point with band energies, 2 runs (14 atoms, 324 k-points): 9 s (bands at 7 k-points) and 27 s (bands at 274 k-points) on 4 vCPUs.", "r²SCAN single point with band energies (14 atoms, 324 k-points, bands at 940 k-points): 4 s on one H100 GPU.", "r²SCAN single point with band energies (14 atoms, 324 k-points, bands at 11 k-points): 4 s on 16 vCPUs (AMD EPYC).", "Together these used 12 vCPU-minutes and 4 s of an H100."]}}